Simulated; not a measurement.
{"formula": "K3LiCr2Cl9", "space_group": "P-3m1", "property": "magnetic ordering temperature, exchange couplings and magnons", "method": {"name": "r²SCAN+U (U = 1 eV on Cr) fit to collinear orders' energies, with a classical Monte Carlo", "program": "The DFT code and UppASD 6.0.2", "known_error": "On oxides and fluorides with a U it was mostly too low, and came within a quarter of the measured ordering temperature for 7 of 9 in our first test but only 1 of 11 in a second, where it gave 0.1 to 2 times the measured one, and it was far too high for a ferromagnetic iodide."}, "notes": ["These values belong to the calculated collinear order, which may well not be the real one, and another order would have others.", "The couplings are from the energies of collinear orders, with the relaxed crystal held. 12 runs were made, in cells of up to 30 atoms. The k-meshes have 32 to 72 points. The order's distortion, which is averaged out of the structure, is left out of these runs too. It lowers the calculated order, so the model can understate that order's stability and its ordering temperature.", "The model leaves out anisotropy, which can hold a collinear order against a small gain.", "The Curie–Weiss temperature is much rougher than an ordering temperature, and can have the wrong sign where couplings compete.", "A coupling's neighbours are the number of such pairs that an atom of its first site has, on average.", "With the same couplings, quantum spins S would have mean-field and Curie–Weiss temperatures (S + 1)/S times as large as these classical ones.", "With a U the couplings and magnons may still be too strong. Classical spins order too low, which can hide that in the temperature.", "The remaining notes are on the crystal's structure and ground state.", "In our tests on five chlorides and bromides, the gap in r²SCAN with a U was up to 1.5 eV too narrow.", "r²SCAN+U can choose the wrong magnetic order, or give one to a crystal that really has none."], "caution": "Some of these results are doubtful; see the notes after them.", "structure": {"cell": {"a": 6.943, "c": 8.529}, "sites": [["K", "1a", 0, 0, 0], ["K", "2d", "1/3", "2/3", 0.3476], ["Li", "1b", 0, 0, 0.5], ["Cr", "2d", "1/3", "2/3", 0.8304], ["Cl", "3e", 0.5, 0, 0], ["Cl", "6i", 0.1698, 0.8302, 0.6745]], "relaxed_in": "r²SCAN+U (U = 1 eV on Cr)", "starting_structure": "a calculated one from the Alexandria database"}, "values": {"curie_temperature_K": null, "mean_field_temperature_K": null, "curie_weiss_temperature_K": 216, "model_keeps_the_order": false, "magnon_bandwidth_meV": null, "mean_spins_with_what_they_induce_μB": {"Cr": 3.5}, "chief_couplings": [{"pair": "Cr–Cr", "distance_Å": 4.94, "neighbours": 3, "J_meV": 46.4}, {"pair": "Cr–Cr", "distance_Å": 6.94, "neighbours": 6, "J_meV": -19.5}, {"pair": "Cr–Cr", "distance_Å": 8.52, "neighbours": 3, "J_meV": 11.1}]}, "ground_state": {"method": "r²SCAN+U", "program": "dft", "energy_above_hull_meV_per_atom": 33, "magnetic_order": "ferromagnetic", "kind_of_order_is_decided_in_this_method": false}, "notes_on_the_results": {"notes": ["They are fitted to E = −Σ J e·e over pairs of unit vectors, so a positive J favours parallel spins. There are 5 couplings, out to 8.5 Å, which take in those of longer bonds. Of the couplings, 2 are too small to tell from none, and taken as none. The fit misses the energies by 4.3 meV per spin, where those energies span 180 meV per spin. So large a misfit could hide weak couplings that matter, so the results are rough.", "All of one atom's couplings add up to: Cr +55.7 meV.", "Cooled in UppASD, the model ends in a spiral or canted state, 10 meV per spin below this order. That gain is 26.7% of the cooled state's energy. In that state the Cr–Cr pairs at 4.94 Å that are parallel in this order have a mean cosine of +0.48, and the Cr–Cr pairs at 6.94 Å that are parallel in this order have a mean cosine of −0.15.", "In a classical Monte Carlo (UppASD) the cooled state orders at 31 K, against 292 K in mean field. Since that state isn't the collinear order that was calculated, neither of its temperatures is given as a value. In one direction its order has next to no stiffness, since its layers or chains are hardly coupled or since couplings cancel, and a lone layer or chain of such spins never quite orders. So the Monte Carlo's figure is only an estimate: the temperature at which the order spreads across the finite sample that was simulated, or across one of its layers. Whether and where the real crystal orders would depend on its anisotropy and on quantum fluctuations, which are left out.", "The remaining notes are on the crystal's structure and ground state.", "The magnetic order is undecided, since the lowest states are too close to rank with confidence.", "In its magnetic order, a distortion strains the crystal by up to 0.7% and shifts atoms by up to 0.06 Å, which is averaged out in the structure that is given."]}, "run_times": {"this_property": ["r²SCAN+U single point, 2 runs (15 atoms, 72 k-points, spin-polarised): 44 to 68 s each on 4 vCPUs (Intel Xeon).", "r²SCAN+U single point, 10 runs (30 atoms, spin-polarised): from 21 s to 76 s (both of those: 36 k-points) on 16 vCPUs (Intel Xeon), summing to 7.5 min.", "UppASD, classical Heisenberg Monte Carlo temperature scan with the model's ground state (2 spins and 12 couplings per cell, supercells of some thousands of spins): 53 s on 16 vCPUs (Intel Xeon).", "Together these used 2.3 vCPU-hours."]}}